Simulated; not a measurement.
{"material": "amorphous Ta₆₄Ge₃₆ oxide", "family": "optical oxide films and glasses", "design": {"base": "Ta", "second": "Ge", "second_percent": 36, "third": null, "third_percent": 0, "fourth": null, "fourth_percent": 0}, "nominal_atomic_percent": {"Ge": 10.84, "O": 69.88, "Ta": 19.28}, "method": "One cell of this glass, which learned potentials quenched from the melt and DFT then relaxed. One cell's values scatter about the glass's. Springs kept the hot anions from pairing. So fast a quench leaves more disorder than a real glass has, and the composition may really crystallise or unmix. VASP then calculated the cells in r²SCAN+rVV10 at one k-point, without spin. A cell counts as relaxed if no force is over 0.15 eV/Å. A learned potential proposes how the ions follow a strain or a field, and directions in which it slides are pinned. That can leave one cell's modulus a fifth too high. The moduli are Voigt's averages, an upper bound. Neighbours are counted within 1.32 times the cation's usual distance to its three nearest anions, and their means are over the cations. The mean bond length averages each kind of bond's median. The formation energy is from the elements' crystals and molecules, whose runs had their own cutoff and k-meshes, with no correction. The electrons' responses are plain r²SCAN's. The spectrum is of independent electrons on a finer mesh, with the empty bands raised by HSE06's shift. Tauc's line is fitted where α is 30,000 to 200,000 per cm, and no gap is given where it ends well below the cells' lowest transitions. The index is at 633 nm, from ε∞ in a finite field, with that spectrum's dispersion.", "check_against_measurements": {"summary": "Against measurements on dense films and bulk glasses of oxides and oxynitrides, this method's mean error, and its root-mean-square error in a change, were: density 1% low and 5% (45 cases); Young's modulus 18% low and 21% (29 cases); index 1% high and 3% (34 cases); dielectric constant κ 3% low and 37% (76 cases); Tauc gap 13% low and 23% (31 cases, and 1 with no value). Over amorphous materials of all sorts, they were 1% high and 2% for 50 bond lengths, and 1% high and 13% for 53 coordination numbers. No formation energy or thermal conductivity was compared.", "properties": {"density": {"bar": "met", "least_change_taken_as_resolved": "12%"}, "Young's modulus": {"bar": "missed, with an error in a change of 21% (23% among films), against a bar of 11% and 64% for predicting no change", "least_change_taken_as_resolved": "26%"}, "refractive index": {"bar": "missed, with an error in a change of 4.1% among films, against a bar of 3.5% and 19% for predicting no change", "least_change_taken_as_resolved": "7%"}, "dielectric constant κ": {"bar": "missed, with an error in a change of 37% (45% among films), against a bar of 15% and 90% for predicting no change", "least_change_taken_as_resolved": "57%"}, "Tauc gap": {"bar": "missed, with an error in a change of 23%, against a bar of 9% and 39% for predicting no change", "least_change_taken_as_resolved": "26%"}, "mean bond length": {"bar": "missed, with an error in a change of 2.7% among films, against a bar of 2% and 22% for predicting no change", "least_change_taken_as_resolved": "4%"}, "mean coordination number": {"bar": "missed, with an error in a change of 13% (15% among films), against a bar of 10% and 69% for predicting no change", "least_change_taken_as_resolved": "17%"}}}, "atoms_in_the_cell": {"Ge": 11, "O": 72, "Ta": 20}, "density_g_per_cm3": 6.683, "youngs_modulus_gpa": 88.298, "mean_coordination": 5.29, "mean_bond_length_angstrom": 1.903, "formation_energy_ev_per_atom": -2.611, "static_dielectric_constant": 15.259, "refractive_index": 2.02, "tauc_gap_ev": 4.78, "bulk_modulus_gpa": 68.929, "shear_modulus_gpa": 34.317, "electronic_dielectric_constant": 3.934, "hse06_gap_between_levels_at_gamma_ev": 4.664, "failures": [], "structure_from_the_learned_potential": {"cubic_cell_side_angstrom": 11.541, "positions_angstrom": {"Ge": [[6.616, 6.733, 11.013], [11.206, 1.445, 7.83], [4.005, 6.036, 0.811], [0.49, 2.432, 10.765], [9.411, 10.697, 6.729], [4.941, 2.796, 1.056], [6.792, 10.521, 2.487], [1.337, 4.967, 4.794], [7.801, 5.376, 2.34], [2.334, 11.298, 3.364], [7.697, 0.966, 4.715]], "O": [[6.577, 2.695, 0.494], [3.572, 3.075, 7.907], [3.178, 10.54, 7.665], [6.607, 0.098, 1.213], [6.861, 1.846, 5.959], [3.901, 10.515, 10.484], [1.037, 10.085, 3.362], [4.895, 7.045, 11.23], [1.347, 1.449, 0.344], [5.863, 9.057, 9.035], [2.78, 8.183, 9.973], [8.906, 4.466, 7.987], [1.327, 1.862, 7.326], [11.041, 1.58, 9.576], [10.621, 8.266, 3.728], [5.086, 3.834, 5.268], [4.869, 2.482, 2.782], [9.068, 0.064, 5.3], [2.981, 11.017, 1.747], [2.26, 5.794, 8.824], [8.186, 2.412, 10.027], [9.551, 10.105, 10.147], [9.883, 6.777, 0.995], [2.314, 6.268, 0.351], [3.054, 10.888, 4.915], [2.627, 0.927, 9.551], [8.753, 4.867, 10.608], [4.096, 1.549, 0.217], [0.007, 5.591, 10.566], [3.833, 1.788, 5.816], [9.723, 9.051, 6.161], [2.375, 1.487, 3.537], [6.067, 2.861, 8.816], [7.579, 6.736, 6.097], [10.407, 6.209, 6.629], [6.816, 4.507, 3.429], [1.062, 6.518, 4.061], [4.164, 6.733, 2.374], [6.589, 5.67, 9.63], [3.693, 8.146, 7.466], [2.175, 4.877, 6.309], [6.587, 11.342, 4.02], [1.283, 8.846, 6.007], [8.065, 10.444, 7.798], [9.246, 4.364, 1.925], [8.369, 1.947, 3.421], [6.495, 4.428, 7.129], [8.654, 7.929, 8.617], [4.992, 0.912, 7.816], [8.277, 6.912, 3.036], [10.771, 9.19, 1.125], [5.028, 9.056, 5.311], [8.544, 4.395, 5.334], [7.173, 11.225, 10.238], [11.148, 1.823, 2.868], [11.345, 4.172, 4.945], [6.881, 5.761, 0.925], [4.208, 4.324, 0.678], [10.874, 11.278, 7.505], [8.357, 9.685, 2.378], [0.049, 4.139, 7.766], [2.528, 4.178, 3.767], [2.961, 8.298, 4.197], [5.725, 9.113, 2.578], [0.153, 8.068, 10.034], [7.513, 8.226, 10.989], [5.585, 6.523, 4.638], [9.17, 1.08, 0.768], [1.139, 10.615, 10.936], [1.568, 3.466, 9.895], [10.058, 2.276, 6.811], [10.875, 3.268, 0.366]], "Ta": [[6.725, 5.088, 5.314], [7.723, 9.556, 9.484], [1.876, 4.074, 8.058], [9.076, 7.444, 6.894], [7.562, 1.186, 11.324], [3.133, 1.026, 7.83], [10.149, 5.108, 0.128], [2.787, 0.207, 11.508], [3.664, 2.748, 4.188], [7.508, 4.07, 9.119], [9.693, 2.346, 2.127], [11.16, 9.606, 10.914], [0.933, 8.404, 4.277], [4.823, 7.914, 3.721], [5.447, 2.662, 6.992], [9.494, 8.214, 2.275], [1.564, 6.738, 10.245], [10.096, 4.17, 6.435], [3.311, 9.316, 6.015], [4.005, 9.257, 9.062]]}}, "structure_relaxed_by_dft": {"cubic_cell_side_angstrom": 11.144, "positions_angstrom": {"Ge": [[6.5, 6.613, 10.533], [10.908, 1.49, 7.389], [3.8, 5.89, 0.723], [1.186, 2.191, 9.896], [9.337, 10.142, 6.384], [4.624, 2.702, 1.087], [6.567, 10.295, 2.202], [1.328, 4.528, 3.935], [7.152, 5.162, 2.085], [1.17, 11.086, 3.346], [7.663, 0.894, 4.562]], "O": [[6.207, 2.838, 0.381], [3.781, 3.083, 7.655], [3.23, 9.938, 8.117], [6.503, 0.283, 0.884], [6.904, 1.622, 5.941], [3.681, 9.862, 10.709], [0.517, 9.734, 4.228], [4.554, 7.036, 10.614], [1.21, 1.61, 0.365], [5.748, 8.947, 9.052], [2.006, 7.896, 9.735], [8.865, 4.991, 7.57], [1.488, 1.898, 7.06], [10.793, 1.849, 9.096], [10.096, 7.807, 3.484], [4.968, 3.605, 5.28], [4.704, 2.306, 2.81], [8.959, 10.91, 4.881], [2.04, 10.504, 1.935], [2.254, 5.734, 7.964], [8.55, 3.178, 10.13], [9.537, 9.571, 9.577], [9.768, 6.26, 1.002], [2.097, 5.9, 0.129], [2.422, 10.668, 6.057], [2.459, 1.046, 9.303], [8.053, 5.508, 10.352], [3.879, 1.277, 0.489], [10.891, 4.823, 9.951], [4.034, 1.476, 5.79], [9.839, 8.473, 6.058], [2.218, 1.198, 3.967], [6.563, 2.6, 8.8], [7.311, 6.684, 5.862], [10.337, 6.096, 5.685], [6.19, 4.476, 3.322], [1.111, 6.224, 3.857], [3.765, 6.741, 2.236], [6.079, 5.647, 9.074], [3.844, 7.678, 7.593], [2.35, 3.985, 5.37], [6.415, 0.07, 3.69], [1.276, 8.018, 6.447], [7.89, 10.021, 7.333], [8.374, 3.995, 1.673], [8.443, 2.128, 3.6], [6.445, 4.251, 7.009], [8.231, 7.647, 8.34], [4.982, 0.765, 7.917], [7.735, 6.727, 2.589], [10.6, 8.632, 0.815], [4.647, 9.021, 5.254], [8.17, 4.419, 5.019], [7.485, 0.098, 9.643], [10.93, 0.926, 2.85], [10.879, 3.734, 4.138], [5.986, 5.681, 0.852], [3.821, 4.143, 0.573], [10.719, 10.912, 7.144], [8.121, 9.481, 2.128], [0.241, 4.145, 7.014], [2.491, 3.74, 2.941], [2.545, 8.197, 4.328], [5.323, 9.062, 2.469], [10.915, 7.162, 9.214], [7.404, 8.105, 10.839], [5.072, 6.461, 4.622], [8.949, 1.361, 0.831], [1.04, 10.333, 10.331], [1.825, 3.738, 9.347], [9.69, 2.3, 6.418], [10.761, 3.549, 1.291]], "Ta": [[6.298, 5.055, 5.141], [7.59, 9.373, 9.14], [2.097, 3.954, 7.357], [8.854, 6.88, 6.802], [7.421, 1.553, 10.802], [3.146, 0.655, 7.471], [9.618, 4.632, 0.136], [2.477, 0.034, 0.208], [3.522, 2.56, 4.222], [7.447, 4.335, 8.798], [9.772, 2.242, 2.252], [11.104, 8.835, 10.19], [0.487, 7.84, 4.736], [4.35, 7.919, 3.664], [5.536, 2.404, 6.991], [9.147, 7.89, 1.942], [1.273, 5.973, 9.593], [9.871, 4.134, 5.771], [3.055, 8.878, 6.318], [3.872, 8.5, 9.358]]}}, "run_times": ["melt and quench on the learned potential PET-MAD-S 1.6 (with VASP's single points, to correct its pressure), 6 runs (96 to 103 atoms): 4,966 to 8,247 s each on 4 vCPUs (AMD EPYC, Intel Xeon).", "r²SCAN+rVV10 relaxation in VASP, 6 runs (96 to 103 atoms): 867 to 6,628 s each on 16 vCPUs (AMD EPYC).", "r²SCAN response to a field in VASP, 4 runs (96 to 103 atoms): 1,629 to 3,206 s each on 16 vCPUs (AMD EPYC, Intel Xeon).", "r²SCAN+rVV10 force constants in VASP, 4 runs (96 to 103 atoms): 1,260 to 1,585 s each on 16 vCPUs (AMD EPYC, Intel Xeon).", "r²SCAN+rVV10 elastic constants in VASP, 6 runs (96 to 103 atoms): 1,772 to 3,646 s each on 16 vCPUs (AMD EPYC, Intel Xeon).", "HSE06 levels in VASP, 4 runs (96 to 103 atoms): 251 to 356 s each on 16 vCPUs (AMD EPYC).", "r²SCAN optical spectrum in VASP, 4 runs (96 to 103 atoms): 610 to 971 s each on 16 vCPUs (AMD EPYC, Intel Xeon).", "r²SCAN response to a field in VASP (again, by damped steps, as the Born charges had missed their sum rule) (103 atoms): 4,738 s on 16 vCPUs (AMD EPYC)."]}